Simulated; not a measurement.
{"formula": "CuNi(CN)4", "space_group": "Cmcm", "property": "band gap and magnetic moments under pressure", "method": {"name": "r²SCAN+rVV10, from cells of slightly less and more volume with the shape and atoms relaxed, at 0 K", "program": "dft", "known_error": "In our tests of r²SCAN on nine mostly stiff crystals without moments, the gap's dE/d ln V was on average 1.0 eV from the measured one and its dE/dP 7 meV per GPa, though a soft crystal's error per GPa can be many times that, and those tests say nothing of a magnet's slopes."}, "notes": ["Its molecules, chains or layers are only weakly bound to one another, so the modulus, and any slope per GPa, is rough.", "The remaining notes are on the crystal's structure and ground state.", "Without a U, the gap in r²SCAN+rVV10 of a compound with moments on an open d shell can be several times too narrow.", "r²SCAN+rVV10 can choose the wrong magnetic order, or give one to a crystal that really has none."], "caution": "Some of these results are doubtful; see the notes after them.", "values": {"gap_slope_with_pressure_meV_per_GPa": -66.2, "gap_slope_with_log_volume_eV": 1.48, "least_direct_gap_slope_with_log_volume_eV": 1.52, "log_moment_slope_with_log_volume": 0.06, "hydrostatic_bulk_modulus_GPa": 22.3}, "structure": {"cell": {"a": 9.813, "b": 9.863, "c": 5.981}, "sites": [["Cu", "4c", 0, 0.1126, 0.25], ["Ni", "4c", 0, 0.612, 0.25], ["C", "4c", 0, 0.4266, 0.25], ["C", "4c", 0, 0.7977, 0.25], ["C", "8g", 0.1867, 0.6124, 0.25], ["N", "4c", 0, 0.3091, 0.25], ["N", "4c", 0, 0.9154, 0.25], ["N", "8g", 0.1954, 0.1127, 0.25]], "relaxed_in": "r²SCAN+rVV10", "starting_structure": "a calculated one from the Materials Cloud three-dimensional crystals database, as copied in the data set Massive Atomic Diversity"}, "ground_state": {"method": "r²SCAN+rVV10", "program": "dft", "energy_above_hull_meV_per_atom": 406, "band_gap_eV": 1.2, "magnetic_order": "antiferromagnetic"}, "notes_on_the_results": {"notes": ["With 2% less and more volume (steps of 0.02 in ln V), and the shape and atoms relaxed, in the same magnetic order, the pressure changes by +0.49 and −0.40 GPa, which is a bulk modulus of 22.3 GPa. Each 1% of volume changes a by 0.05%, b by 0.03% and c by 0.92%.", "The r²SCAN+rVV10 gap changes by −32 meV when squeezed and by +27 meV when stretched, so dE/d ln V is 1.48 eV and dE/dP is −66.2 meV per GPa.", "The least direct gap changes by −33 meV when squeezed and by +28 meV when stretched, so its dE/d ln V is 1.52 eV and its dE/dP is −68.1 meV per GPa.", "The integral of the spin density's size, which is 0.12 μB per atom, changes by −0.13% when squeezed and by +0.12% when stretched, so d ln m/d ln V is 0.06.", "Its elastic constants didn't settle whether the structure is mechanically stable, and these results are for it with its symmetry kept."]}, "run_times": {"this_property": ["r²SCAN+rVV10 relaxation in a fixed cell, 7 runs (40 atoms, 64 k-points, spin-polarised): from 52 s (3 steps) to 2.6 min (6 steps) on 16 vCPUs (AMD EPYC), summing to 11 min.", "r²SCAN+rVV10 single point with band energies, 3 runs (40 atoms, 64 k-points, spin-polarised): from 53 s (bands at 47 k-points) to 63 s (bands at 48 k-points) on 16 vCPUs (AMD EPYC), summing to 2.9 min.", "Together these used 3.6 vCPU-hours."]}}